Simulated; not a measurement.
{"formula": "Hf3ZrO8", "space_group": "P-1", "property": "point defect", "of": {"defect": "Mn on Hf's site", "site": ["Hf", "2i", 0.2236, 0.2084, 0.9794]}, "method": {"name": "HSE06 supercell at one k-point, with the atoms held where r²SCAN left them after a search in PBEsol, and corrected for its size", "program": "VASP 6.6.1, with our DFT code for the band gap and the permittivities, and pydefect 0.10.1 for the correction", "known_error": "Twelve levels of V to Ni in five semiconductors, none an oxide or halide, lay 0.2 eV too near the valence band on average and up to 0.75."}, "notes": ["Where Mn has a partly filled d or f shell, its levels are less sure, since its structures and spins are r²SCAN's, and a hybrid too can misplace such a shell.", "Only the nearest neighbours are listed, so longer bonds may be left out.", "The remaining notes are on the crystal's structure and ground state.", "The gap in r²SCAN is typically 20 to 30% too narrow, by our tests."], "caution": "Some of these results are doubtful; see the notes after them.", "values": {"host_band_gap_eV": 5.51, "stable_charges": [1, 0, -1, -2], "transition_levels": [{"charges": "+1/0", "above_valence_band_eV": 0.48, "below_conduction_band_eV": 5.03}, {"charges": "0/-1", "above_valence_band_eV": 1.74, "below_conduction_band_eV": 3.77}, {"charges": "-1/-2", "above_valence_band_eV": 2.66, "below_conduction_band_eV": 2.85}]}, "structure": {"cell": {"a": 5.124, "b": 5.304, "c": 10.385, "alpha": 89.94, "beta": 89.92, "gamma": 80.54}, "sites": [["Hf", "2i", 0.2232, 0.2082, 0.4791], ["Hf", "2i", 0.2236, 0.2084, 0.9794], ["Hf", "2i", 0.2244, 0.7089, 0.7712], ["Zr", "2i", 0.224, 0.7088, 0.2711], ["O", "2i", 0.0497, 0.9791, 0.1281], ["O", "2i", 0.0504, 0.4769, 0.1206], ["O", "2i", 0.0526, 0.9777, 0.6284], ["O", "2i", 0.0536, 0.4797, 0.6207], ["O", "2i", 0.4289, 0.3458, 0.8335], ["O", "2i", 0.4303, 0.342, 0.3333], ["O", "2i", 0.4306, 0.844, 0.4175], ["O", "2i", 0.4314, 0.8451, 0.9164]], "relaxed_in": "r²SCAN", "starting_structure": "an ordered model of a disordered alloy, made by putting other elements into a structure from the Materials Project or the Crystallography Open Database and relaxing it with the learned potential PET-OMat"}, "ground_state": {"method": "r²SCAN", "program": "our DFT code", "energy_above_hull_meV_per_atom": 0, "magnetic_order": "none"}, "notes_on_the_results": {"notes": ["Charges from +3 to −3 were calculated, in a supercell of 96 atoms whose images lie 10.6 Å apart. There, at one mean-value k-point, away from Γ, VASP relaxed 40 defect structures with PBEsol, and then, with r²SCAN, the best at each charge that the defect held. A relaxation stops, often at its first step in the second functional, once it is predicted to gain under 4 meV more in the first or 8 meV in the second, and that gain is counted. One that runs out of steps may have up to 50 meV left. The size correction (after Kumagai and Oba) uses a static permittivity of 15 to 21 by axis. Of three sites it is on the one that is lowest at a charge of +3, by 0.04 and 0.18 eV in PBEsol. Its other charges were started only there, and on another site its levels may differ.", "VASP then ran HSE06 on five of the defect's structures and on the perfect cell, with the atoms held. Those are the states that were stable in r²SCAN or might become so, and the hybrid hasn't tested any other charge. The valence-band top is the perfect cell's highest level, moved by r²SCAN's step from its k-point to the true top, and the gap of 5.5 eV is HSE06's by our DFT code. These values leave out spin–orbit coupling, which hardly changes the ground state's gap.", "As the Fermi level rises through the gap, the defect's charge goes from +1 to 0, then −1, then −2. (+1/0) lies 0.48 eV above the valence-band top and 5.03 eV below the conduction-band bottom. (0/−1) lies 1.74 eV above the valence-band top and 3.77 eV below the conduction-band bottom. (−1/−2) lies 2.66 eV above the valence-band top and 2.85 eV below the conduction-band bottom.", "Counting from the valence-band top, the study from r²SCAN's energies, in the same gap, has (+1/0) at 0.66 eV; (0/−1) at 2.33 eV; (−1/−2) at 3.01 eV.", "At a charge of +1, with two unpaired electrons and 73% of the atoms' spin on one Mn, it has 6 O at 1.84 to 2.10 Å, where Hf had 7 O at 2.04 to 2.25 Å (of which 1 O is now 2.90 Å away), and lies 0.3 Å off the site. At a charge of 0, with three unpaired electrons and 93% of the atoms' spin on one Mn, it has 6 O at 1.84 to 2.14 Å, where Hf had 7 O at 2.04 to 2.25 Å (of which 1 O is now 2.85 Å away), and lies 0.3 Å off the site. At a charge of −1, with four unpaired electrons and 95% of the atoms' spin on one Mn, it has 6 O at 1.87 to 2.25 Å, where Hf had 7 O at 2.04 to 2.25 Å (of which 1 O is now 2.76 Å away), and lies 0.3 Å off the site. At a charge of −2, with five unpaired electrons and 96% of the atoms' spin on one Mn, it has 7 O at 2.08 to 2.46 Å, where Hf had 7 O at 2.04 to 2.25 Å.", "HSE06 often makes so wide a gap too narrow, by a few tenths of an eV or, in the widest, by over 2 eV, so levels may lie further from one edge or both than is given, and one just inside the true gap may be missed."]}, "run_times": {"this_property": ["Our DFT code, r²SCAN single point (24 atoms, 40 k-points): 18 s on 4 vCPUs (AMD EPYC).", "Our DFT code, HSE06 single point with band energies (24 atoms, 18 k-points, bands at 2 k-points): 1.8 min on 16 vCPUs (AMD EPYC).", "Our DFT code, r²SCAN single point with band energies (24 atoms, 72 k-points, bands at 4 k-points): 12 s on 16 vCPUs (AMD EPYC).", "Our DFT code, r²SCAN DFPT Γ-point phonons, permittivity and Born charges with their ground state (24 atoms, 40 k-points, further k-points of its own for the field's response): 94 s on 16 vCPUs (AMD EPYC).", "pydefect, finite-size charge corrections, 45 runs: 2 to 4 s each on 4 vCPUs, summing to 1.8 min.", "Its runs, timed or not, include those on the perfect crystal, and the semilocal search for the defect's structures."]}}